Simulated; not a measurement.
{"formula": "HfTa5C5", "space_group": "C2/m", "property": "core-level shift in X-ray photoemission", "of": {"line": "Hf 4f", "reference": "hafnium, in space group 194"}, "method": {"name": "r²SCAN without spin–orbit coupling, with a core electron lifted to the Fermi level on one atom in a supercell of 44 atoms, and the valence electrons relaxed (ΔSCF). Our own script subtracts the reference crystal's result", "program": "VASP 6.6.1", "known_error": "In our tests on 43 lines of metals it missed the measured shifts by 0.3 eV on average, and Pd's and Pt's in intermetallics were about 0.6 too high."}, "notes": ["A positive shift is a higher binding energy than the reference's. The initial-state part is from the level's depth in the ground state, and the screening part is positive where the hole is screened less well than in the reference. Satellites, vibrations and surfaces are left out.", "The level's depth is from the crystal's own cell, and the screening part from two runs of the supercell with the same settings, with the hole and without. There the hole's atom is a species of its own, and the others may have softer PAW files.", "The reference was calculated at its measured structure."], "values": {"binding_energy_from_the_fermi_level_eV": 14.27, "binding_energy_shift_eV": 0.07, "initial_state_part_eV": -0.53, "screening_part_eV": 0.6, "counted_from": "the Fermi level", "reference_counted_from": "the Fermi level"}, "structure": {"cell": {"a": 9.957, "b": 4.504, "c": 6.282, "beta": 108.58}, "sites": [["Hf", "2a", 0, 0, 0], ["Ta", "2c", 0, 0, 0.5], ["Ta", "4i", 0.3286, 0, 0.6682], ["Ta", "4i", 0.3301, 0, 0.1634], ["C", "2b", 0, 0.5, 0], ["C", "4i", 0.1679, 0, 0.3379], ["C", "4i", 0.1707, 0, 0.8327]], "relaxed_in": "r²SCAN", "starting_structure": "a calculated one from the Alexandria database"}, "ground_state": {"method": "r²SCAN", "program": "our DFT code", "energy_above_hull_meV_per_atom": 32, "magnetic_order": "none"}, "run_times": {"this_property": ["VASP, r²SCAN ground state with its core levels, 2 runs: 29 s (2 atoms, 5,733 k-points) and 3.0 min (11 atoms, 672 k-points) on 16 vCPUs.", "VASP, r²SCAN ΔSCF core-level binding energy from a ground state and a core-hole run, 2 runs (48 k-points): 8.0 min (36 atoms) and 27 min (44 atoms) on 16 vCPUs.", "Together these used 10 vCPU-hours.", "Its runs, timed or not, include those on its reference."]}}